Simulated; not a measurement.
{"formula": "SnGeO4", "space_group": "I4_1md", "property": "point defect", "of": {"defect": "Ge on Sn's site"}, "method": {"name": "DD-RSH-CAM supercell at one k-point, with the atoms held where r²SCAN left them after a search in PBEsol, and corrected for its size", "program": "VASP 6.6.1, with our DFT code for the band gap and the permittivities, and pydefect 0.10.1 for the correction"}, "notes": ["Charges from +2 to −2 were calculated, in a supercell of 96 atoms whose images lie 11.0 Å apart. There, at one mean-value k-point, away from Γ, VASP relaxed 16 defect structures with PBEsol, and then, with r²SCAN, the best at each charge that the defect held. A relaxation stops, often at its first step in the second functional, once it is predicted to gain under 4 meV more in the first or 8 meV in the second, and that gain is counted. One that runs out of steps may have up to 50 meV left. The size correction (after Kumagai and Oba) uses a static permittivity of 10.1 to 17.8 by axis.", "VASP then ran DD-RSH-CAM on three of the defect's structures and on the perfect cell, with the atoms held. Those are the states that were stable in r²SCAN or might become so, and the hybrid hasn't tested any other charge. The valence-band top is the perfect cell's highest level, moved by r²SCAN's step from its k-point to the true top, and the gap of 4.4 eV is DD-RSH-CAM's by our DFT code. These values leave out spin–orbit coupling, which hardly changes the ground state's gap. DD-RSH-CAM's share of exact exchange falls from 100% at short range to 24% at long range, which is the inverse of the crystal's electronic permittivity, and is half way between at 0.3 Å.", "An electron that might trap itself beside it wasn't sought. This Ge has no valence electron left to give once the defect's charge is 0, so at +2 the further holes are on the host's atoms. Only the nearest neighbours are listed, so longer bonds may be left out.", "In our tests on nine oxides of Zn, Cd or main-group metals, DD-RSH-CAM's gap was always wider than the measured one, by 0.7 eV on average. So this gap may be too wide, and levels may lie nearer one edge or both than is given.", "The remaining notes are on the crystal's structure and ground state.", "The gap of an oxide of Zn, Cd, In or tetravalent Sn in r²SCAN is often half the real one."], "caution": "Some of these results are doubtful; see the notes after them.", "values": {"host_band_gap_eV": 4.36, "stable_charges": [2, 1, 0], "transition_levels": [{"charges": "+2/+1", "above_valence_band_eV": 0.48, "below_conduction_band_eV": 3.88}, {"charges": "+1/0", "above_valence_band_eV": 1.26, "below_conduction_band_eV": 3.1}]}, "structure": {"cell": {"a": 6.506, "c": 6.074}, "sites": [["Sn", "4a", 0, 0, 0], ["Ge", "4a", 0, 0, 0.497], ["O", "8b", 0, 0.1902, 0.2671], ["O", "8b", 0, 0.1944, 0.7327]], "relaxed_in": "r²SCAN", "starting_structure": "a calculated one from the Alexandria database"}, "ground_state": {"method": "r²SCAN", "program": "our DFT code", "energy_above_hull_meV_per_atom": 50, "magnetic_order": "none"}, "notes_on_the_results": {"notes": ["As the Fermi level rises through the gap, the defect's charge goes from +2 to +1, then 0. (+2/+1) lies 0.48 eV above the valence-band top and 3.88 eV below the conduction-band bottom. (+1/0) lies 1.26 eV above the valence-band top and 3.10 eV below the conduction-band bottom. No negative state was found to be stable in the gap.", "Counting from the valence-band top, the study from r²SCAN's energies, in HSE06's gap of 3.1 eV, has (+1/0) at 0.38 eV. That puts (+1/0) 2.68 eV below HSE06's conduction-band bottom. That study's energy at a charge of +1 isn't plain r²SCAN's, whose self-interaction tends to spread a carrier. The trapped hole's energy is taken from its orbital, as calculated in the same structure without that carrier.", "At a charge of 0, it has 6 O at 1.91 to 1.95 Å, where Sn had 6 O at 2.02 to 2.06 Å. At a charge of +1, with one unpaired electron and 81% of the atoms' spin on one O, it has 6 O at 1.84 to 2.02 Å, where Sn had 6 O at 2.02 to 2.06 Å. At a charge of +2, it has 5 O at 1.80 to 1.93 Å, where Sn had 6 O at 2.02 to 2.06 Å (of which 1 O is now 2.36 Å away), and two O have formed a bond of 1.55 Å.", "At a charge of +2, DD-RSH-CAM leaves a force of 1.5 eV/Å, net of any in the perfect cell, on an atom, so that state might gain up to some tenths of an eV by relaxing. With self-interaction taken out, the study in r²SCAN traps a hole 0.38 eV from the valence-band top, at a charge of +1. Methods can differ by half an eV or more on such a carrier, even on one structure."], "on_the_method": {"known_error": "This sort of defect wasn't checked systematically, but donors' levels deeper than 0.1 eV were 0.4 eV from measured ones on average, and anion vacancies' 0.2 eV."}}, "run_times": {"this_property": ["Our DFT code, r²SCAN DFPT permittivity and Born charges with their ground state (12 atoms, 5×5×5 k-mesh, further k-points of its own for the field's response): 17 s on 16 vCPUs (AMD EPYC).", "Our DFT code, RPA@r²SCAN dielectric matrix at one q-point with its ground state (12 atoms, 4 k-points, 1,154 empty bands, 150 eV screening cutoff): 28 s on 16 vCPUs (AMD EPYC).", "Our DFT code, DD-RSH-CAM single point (12 atoms, 4×4×4 k-mesh): 26 s on 16 vCPUs (AMD EPYC).", "Our DFT code, r²SCAN single point (12 atoms, 4×4×4 k-mesh): 8 s on 4 vCPUs (AMD EPYC).", "Our DFT code, HSE06 single point (12 atoms, 4×4×4 k-mesh): 16 s on 16 vCPUs (AMD EPYC).", "Our DFT code, r²SCAN single point with band energies (12 atoms, 192 k-points, bands at 4 k-points): 11 s on 4 vCPUs (AMD EPYC).", "Our DFT code, r²SCAN DFPT Γ-point phonons, permittivity and Born charges with their ground state (12 atoms, 5×5×5 k-mesh, further k-points of its own for the field's response): 35 s on 16 vCPUs (AMD EPYC).", "pydefect, finite-size charge corrections, 21 runs: 2 to 4 s each on 4 vCPUs (Intel Xeon), summing to 46 s.", "Its runs, timed or not, include those on the perfect crystal, and the semilocal search for the defect's structures."]}}